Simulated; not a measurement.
{"series": "Responses to fields and strains: ZrO2 with 2n Al on cation sites and n W on cation sites, in a cell of 32 formula units, stress-free", "what_changes": "the number n", "about": "These values are gathered from the members' own records, and the series may have further members that aren't given here. A pair of members is compared in the methods that have both. The methods disagree on it if two put it in opposite orders, each by more than any stated margin, and it's otherwise too close to tell if one is within that margin. Signs are counted likewise. A percentage is null where the mean size is within the margin. Agreement between methods doesn't show that they're right.", "quantities": [{"quantity": "the polar phase's mean static permittivity", "methods_and_checks": ["DFT, for one domain at 0 K, from structures that the learned potential PET-MAD proposed. Each functional has its own relaxations. Against measurements, the static permittivity of stress-free cells in r²SCAN+rVV10 had errors of −31 to +145% (8 values) in HfO2 and its alloys and −11 to +27% (6 values) in ZrO2 and its alloys."], "members": [{"member": "n = 0 (Zr32O64)", "r²SCAN+rVV10": 25.0, "r²SCAN": 25.8, "PBEsol": 26.4, "LDA": 24.5, "HSE06": 24.8}, {"member": "n = 1 (Zr29Al2WO64)", "r²SCAN+rVV10": 28.2, "r²SCAN": 29.6, "PBEsol": 29.2, "LDA": 25.7, "HSE06": 28.7}, {"member": "n = 2 (Zr26Al4W2O64)", "note": "No value in r²SCAN+rVV10. It relaxed to a structure nearer to the tetragonal phase."}], "agreement": {"margin": 0.3, "all methods": {"on_each_member's_sign": {"agree": 2, "disagree": 0}, "on_each_pair's_order": {"agree": 1, "disagree": 0}}, "r²SCAN against r²SCAN+rVV10": {"on_each_member's_sign": {"agree": 2, "disagree": 0}, "on_each_pair's_order": {"agree": 1, "disagree": 0}, "mean_difference": 1.1, "mean_absolute_difference_as_percent_of_the_mean_size": 4.1, "mean_absolute_difference_in_changes_between_members_as_percent_of_their_mean_size": 18.8}, "PBEsol against r²SCAN+rVV10": {"on_each_member's_sign": {"agree": 2, "disagree": 0}, "on_each_pair's_order": {"agree": 1, "disagree": 0}, "mean_difference": 1.2, "mean_absolute_difference_as_percent_of_the_mean_size": 4.5, "mean_absolute_difference_in_changes_between_members_as_percent_of_their_mean_size": 12.5}, "LDA against r²SCAN+rVV10": {"on_each_member's_sign": {"agree": 2, "disagree": 0}, "on_each_pair's_order": {"agree": 1, "disagree": 0}, "mean_difference": -1.5, "mean_absolute_difference_as_percent_of_the_mean_size": 5.6, "mean_absolute_difference_in_changes_between_members_as_percent_of_their_mean_size": 62.5}, "HSE06 against r²SCAN+rVV10": {"on_each_member's_sign": {"agree": 2, "disagree": 0}, "on_each_pair's_order": {"agree": 1, "disagree": 0}, "mean_difference": 0.15, "mean_absolute_difference_as_percent_of_the_mean_size": 1.3, "mean_absolute_difference_in_changes_between_members_as_percent_of_their_mean_size": 21.9}}}, {"quantity": "the polar phase's e33, in C/m²", "methods_and_checks": ["DFT, for one domain at 0 K, from structures that the learned potential PET-MAD proposed. Each functional has its own relaxations. Signs are for an axis along the polarisation, as counted from the fluorite structure. This quantity wasn't checked against measurements in HfO2 or ZrO2."], "members": [{"member": "n = 0 (Zr32O64)", "r²SCAN+rVV10": -1.66, "r²SCAN": -1.48, "PBEsol": -1.56, "LDA": -1.78, "HSE06": -1.41}, {"member": "n = 1 (Zr29Al2WO64)", "r²SCAN+rVV10": -2.29, "r²SCAN": -2.14, "PBEsol": -2.27, "LDA": -2.07, "HSE06": -2.08}, {"member": "n = 2 (Zr26Al4W2O64)", "note": "No value in r²SCAN+rVV10. It relaxed to a structure nearer to the tetragonal phase."}], "agreement": {"margin": 0.015, "all methods": {"on_each_member's_sign": {"agree": 2, "disagree": 0}, "on_each_pair's_order": {"agree": 1, "disagree": 0}}, "r²SCAN against r²SCAN+rVV10": {"on_each_member's_sign": {"agree": 2, "disagree": 0}, "on_each_pair's_order": {"agree": 1, "disagree": 0}, "mean_difference": 0.165, "mean_absolute_difference_as_percent_of_the_mean_size": 8.4, "mean_absolute_difference_in_changes_between_members_as_percent_of_their_mean_size": 4.8}, "PBEsol against r²SCAN+rVV10": {"on_each_member's_sign": {"agree": 2, "disagree": 0}, "on_each_pair's_order": {"agree": 1, "disagree": 0}, "mean_difference": 0.06, "mean_absolute_difference_as_percent_of_the_mean_size": 3.0, "mean_absolute_difference_in_changes_between_members_as_percent_of_their_mean_size": 12.7}, "LDA against r²SCAN+rVV10": {"on_each_member's_sign": {"agree": 2, "disagree": 0}, "on_each_pair's_order": {"agree": 1, "disagree": 0}, "mean_difference": 0.05, "mean_absolute_difference_as_percent_of_the_mean_size": 8.6, "mean_absolute_difference_in_changes_between_members_as_percent_of_their_mean_size": 54.0}, "HSE06 against r²SCAN+rVV10": {"on_each_member's_sign": {"agree": 2, "disagree": 0}, "on_each_pair's_order": {"agree": 1, "disagree": 0}, "mean_difference": 0.23, "mean_absolute_difference_as_percent_of_the_mean_size": 11.6, "mean_absolute_difference_in_changes_between_members_as_percent_of_their_mean_size": 6.3}}}, {"quantity": "the polar phase's d33 with its plane clamped, in pm/V", "methods_and_checks": ["DFT, for one domain at 0 K, from structures that the learned potential PET-MAD proposed. Each functional has its own relaxations. Signs are for an axis along the polarisation, as counted from the fluorite structure. This quantity wasn't checked against measurements in HfO2 or ZrO2."], "members": [{"member": "n = 0 (Zr32O64)", "r²SCAN+rVV10": -4.43, "r²SCAN": -3.9, "PBEsol": -4.29, "LDA": -4.76, "HSE06": -3.56}, {"member": "n = 1 (Zr29Al2WO64)", "note": "Its own record lists a doubt. The polar phase's softest strain has a modulus of 56 GPa in r²SCAN+rVV10, 43 GPa in r²SCAN, 54 GPa in PBEsol, 77 GPa in LDA and 36 GPa in HSE06, so the constants d that involve it are uncertain.", "r²SCAN+rVV10": -6.32, "r²SCAN": -5.97, "PBEsol": -6.61, "LDA": -5.57, "HSE06": -5.74}, {"member": "n = 2 (Zr26Al4W2O64)", "note": "No value in r²SCAN+rVV10. It relaxed to a structure nearer to the tetragonal phase."}], "agreement": {"margin": 0.05, "all methods": {"on_each_member's_sign": {"agree": 2, "disagree": 0}, "on_each_pair's_order": {"agree": 1, "disagree": 0}}, "r²SCAN against r²SCAN+rVV10": {"on_each_member's_sign": {"agree": 2, "disagree": 0}, "on_each_pair's_order": {"agree": 1, "disagree": 0}, "mean_difference": 0.44, "mean_absolute_difference_as_percent_of_the_mean_size": 8.2, "mean_absolute_difference_in_changes_between_members_as_percent_of_their_mean_size": 9.5}, "PBEsol against r²SCAN+rVV10": {"on_each_member's_sign": {"agree": 2, "disagree": 0}, "on_each_pair's_order": {"agree": 1, "disagree": 0}, "mean_difference": -0.075, "mean_absolute_difference_as_percent_of_the_mean_size": 4.0, "mean_absolute_difference_in_changes_between_members_as_percent_of_their_mean_size": 22.8}, "LDA against r²SCAN+rVV10": {"on_each_member's_sign": {"agree": 2, "disagree": 0}, "on_each_pair's_order": {"agree": 1, "disagree": 0}, "mean_difference": 0.21, "mean_absolute_difference_as_percent_of_the_mean_size": 10.0, "mean_absolute_difference_in_changes_between_members_as_percent_of_their_mean_size": 57.1}, "HSE06 against r²SCAN+rVV10": {"on_each_member's_sign": {"agree": 2, "disagree": 0}, "on_each_pair's_order": {"agree": 1, "disagree": 0}, "mean_difference": 0.725, "mean_absolute_difference_as_percent_of_the_mean_size": 13.5, "mean_absolute_difference_in_changes_between_members_as_percent_of_their_mean_size": 15.3}}}, {"quantity": "the tetragonal phase's mean static permittivity", "methods_and_checks": ["DFT, for one domain at 0 K, from structures that the learned potential PET-MAD proposed. Each functional has its own relaxations. Against measurements, the static permittivity of stress-free cells in r²SCAN+rVV10 had errors of −31 to +145% (8 values) in HfO2 and its alloys and −11 to +27% (6 values) in ZrO2 and its alloys."], "members": [{"member": "n = 0 (Zr32O64)", "r²SCAN+rVV10": 48.7, "r²SCAN": 56.8, "PBEsol": 51.5, "LDA": 40.2, "HSE06": 52.3}, {"member": "n = 1 (Zr29Al2WO64)", "note": "In every method the tetragonal cell has distorted with the cell's own period, and only 48 to 79% of the Hf and Zr that could have eight bonds keep them. That can halve its permittivity.", "r²SCAN+rVV10": 39.8, "r²SCAN": 40.8, "PBEsol": 42.5, "LDA": 39.1, "HSE06": 29.9}, {"member": "n = 2 (Zr26Al4W2O64)", "note": "In every method the tetragonal cell has distorted with the cell's own period, and only 54 to 58% of the Hf and Zr that could have eight bonds keep them. That can halve its permittivity.", "r²SCAN+rVV10": 31.6, "r²SCAN": 33.6, "PBEsol": 33.1, "LDA": 31.0, "HSE06": 34.1}], "agreement": {"margin": 0.4, "all methods": {"on_each_member's_sign": {"agree": 3, "disagree": 0}, "on_each_pair's_order": {"agree": 2, "disagree": 1}}, "r²SCAN against r²SCAN+rVV10": {"on_each_member's_sign": {"agree": 3, "disagree": 0}, "on_each_pair's_order": {"agree": 3, "disagree": 0}, "mean_difference": 3.7, "mean_absolute_difference_as_percent_of_the_mean_size": 9.2, "mean_absolute_difference_in_changes_between_members_as_percent_of_their_mean_size": 41.5}, "PBEsol against r²SCAN+rVV10": {"on_each_member's_sign": {"agree": 3, "disagree": 0}, "on_each_pair's_order": {"agree": 3, "disagree": 0}, "mean_difference": 2.33, "mean_absolute_difference_as_percent_of_the_mean_size": 5.8, "mean_absolute_difference_in_changes_between_members_as_percent_of_their_mean_size": 7.6}, "LDA against r²SCAN+rVV10": {"on_each_member's_sign": {"agree": 3, "disagree": 0}, "on_each_pair's_order": {"agree": 3, "disagree": 0}, "mean_difference": -3.27, "mean_absolute_difference_as_percent_of_the_mean_size": 8.2, "mean_absolute_difference_in_changes_between_members_as_percent_of_their_mean_size": 46.2}, "HSE06 against r²SCAN+rVV10": {"on_each_member's_sign": {"agree": 3, "disagree": 0}, "on_each_pair's_order": {"agree": 2, "disagree": 1}, "mean_difference": -1.27, "mean_absolute_difference_as_percent_of_the_mean_size": 13.3, "mean_absolute_difference_in_changes_between_members_as_percent_of_their_mean_size": 78.9}}}, {"quantity": "the monoclinic phase's mean static permittivity", "methods_and_checks": ["DFT, for one domain at 0 K, from structures that the learned potential PET-MAD proposed. Each functional has its own relaxations. Against measurements, the static permittivity of stress-free cells in r²SCAN+rVV10 had errors of −31 to +145% (8 values) in HfO2 and its alloys and −11 to +27% (6 values) in ZrO2 and its alloys."], "members": [{"member": "n = 0 (Zr32O64)", "r²SCAN+rVV10": 19.8, "r²SCAN": 20.1, "PBEsol": 20.6, "LDA": 19.5, "HSE06": 19.2}, {"member": "n = 1 (Zr29Al2WO64)", "r²SCAN+rVV10": 20.0, "r²SCAN": 20.4, "PBEsol": 20.8, "LDA": 19.8, "HSE06": 19.7}, {"member": "n = 2 (Zr26Al4W2O64)", "r²SCAN+rVV10": 22.1, "r²SCAN": 22.7, "PBEsol": 21.5, "LDA": 20.5, "HSE06": 21.6}], "agreement": {"margin": 0.2, "all methods": {"on_each_member's_sign": {"agree": 3, "disagree": 0}, "on_each_pair's_order": {"agree": 2, "disagree": 0, "too_close_to_tell": 1}}, "r²SCAN against r²SCAN+rVV10": {"on_each_member's_sign": {"agree": 3, "disagree": 0}, "on_each_pair's_order": {"agree": 2, "disagree": 0, "too_close_to_tell": 1}, "mean_difference": 0.433, "mean_absolute_difference_as_percent_of_the_mean_size": 2.1, "mean_absolute_difference_in_changes_between_members_as_percent_of_their_mean_size": 13.0}, "PBEsol against r²SCAN+rVV10": {"on_each_member's_sign": {"agree": 3, "disagree": 0}, "on_each_pair's_order": {"agree": 2, "disagree": 0, "too_close_to_tell": 1}, "mean_difference": 0.333, "mean_absolute_difference_as_percent_of_the_mean_size": 3.6, "mean_absolute_difference_in_changes_between_members_as_percent_of_their_mean_size": 60.9}, "LDA against r²SCAN+rVV10": {"on_each_member's_sign": {"agree": 3, "disagree": 0}, "on_each_pair's_order": {"agree": 2, "disagree": 0, "too_close_to_tell": 1}, "mean_difference": -0.7, "mean_absolute_difference_as_percent_of_the_mean_size": 3.4, "mean_absolute_difference_in_changes_between_members_as_percent_of_their_mean_size": 60.9}, "HSE06 against r²SCAN+rVV10": {"on_each_member's_sign": {"agree": 3, "disagree": 0}, "on_each_pair's_order": {"agree": 2, "disagree": 0, "too_close_to_tell": 1}, "mean_difference": -0.467, "mean_absolute_difference_as_percent_of_the_mean_size": 2.3, "mean_absolute_difference_in_changes_between_members_as_percent_of_their_mean_size": 13.0}}}]}